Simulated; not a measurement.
{"formula": "Sr3RhSb2", "space_group": "Pnma", "property": "orbital make-up of the electronic states", "method": {"name": "r²SCAN+rVV10, with Löwdin's projections of the states", "program": "our DFT code", "known_error": "In our tests on 61 crystals, our DFT code and VASP agreed within 0.05 eV on a centre and 1 point on a share nine times in ten, but another choice of orbitals often changes a share by 10 to 60% of itself, and typically moves a centre by 0.1 eV, or by 0.3 for an early metal's d and 0.7 for a metal's p."}, "notes": ["Our DFT code projects the states on free atoms' orbitals, made orthogonal by Löwdin's method, and our own script averages over energy, so counts and shares are approximate.", "A shell's centre is the mean energy of the middle 80% of its filled states, over all its element's atoms, and its marks are the means around their 10% and 90% points. Its count includes its share of the bonds, so a formally empty shell has one too.", "Energies are from the Fermi level, and states are counted down to −12 eV, or −17 for Sb 5s and Sb 5p. A shell may have gaps between its marks, so its centre is a mean and needn't be a level. Weight in a distant band can pull a mark far out, and the centre too.", "Densities of states are of both spins, and are converged to about 5%, except beside narrow peaks and in dips. Those at the Fermi level are averaged over about 0.1 eV, so beside a steep edge they take in its tail.", "The rest of the states lies in shells that aren't named, such as most elements' outer s, or in no orbital, as between the atoms. Most metals' empty p shells aren't projected on, so their neighbours' counts and shares take in part of that weight.", "The empty d shell of Sr is projected on for the shares, and not for the counts.", "The d shell of Sr is wide enough to take in part of the neighbours' states, so its weight at the Fermi level can be too high.", "These states are calculated without spin–orbit coupling, which would split Sb 5p."], "structure": {"cell": {"a": 12.836, "b": 4.524, "c": 12.882}, "sites": [["Sr", "4c", 0.0571, 0.25, 0.1237], ["Sr", "4c", 0.2224, 0.25, 0.7936], ["Sr", "4c", 0.3859, 0.25, 0.048], ["Rh", "4c", 0.1272, 0.25, 0.364], ["Sb", "4c", 0.3002, 0.25, 0.4859], ["Sb", "4c", 0.4801, 0.25, 0.8093]], "relaxed_in": "r²SCAN+rVV10", "starting_structure": "a calculated one from the Alexandria database"}, "values": {"filled_shells": {"Rh 4d": {"electrons_per_atom": 8.8, "centre_eV": -1.62, "lower_mark_eV": -3.0, "upper_mark_eV": -0.5}, "Sb 5s": {"electrons_per_atom": 1.7, "centre_eV": -8.97, "lower_mark_eV": -9.3, "upper_mark_eV": -7.5}, "Sb 5p": {"electrons_per_atom": 4.5, "centre_eV": -2.11, "lower_mark_eV": -3.4, "upper_mark_eV": -0.5}}, "states_at_the_fermi_level_per_eV_per_atom": 0.4, "mean_states_per_eV_per_atom_in_ranges_from_the_fermi_level": {"−1.5 to 0 eV": 0.92, "−0.3 to 0 eV": 0.58, "0 to 0.3 eV": 0.27, "0 to 1.5 eV": 0.37}, "shares_at_the_fermi_level_percent": {"Rh 4d": 40, "Sb 5p": 31, "Sr 4d": 22, "Sb 5s": 1, "the rest": 6}, "states_at_the_fermi_level_per_eV_per_atom_of_its_element": {"Sr 4d": 0.17, "Rh 4d": 0.95, "Sb 5s": 0.014, "Sb 5p": 0.37}}, "ground_state": {"method": "r²SCAN+rVV10", "program": "our DFT code", "energy_above_hull_meV_per_atom": 54, "magnetic_order": "none"}, "notes_on_the_results": {"notes": ["Within 1.5 eV of the Fermi level the density of states, per eV and atom and averaged over about 0.1 eV, is highest (1.62) at the lower end of that range. Within 1.5 eV of the Fermi level it is lowest (0.19) at +0.60 eV."]}, "run_times": {"this_property": ["Our DFT code, r²SCAN+rVV10 single point with density of states, 2 runs (24 atoms, 72 k-points, 375-point k-mesh for the density of states): 2.0 to 2.4 min each on 16 vCPUs (Intel Xeon).", "Of these, the runs added for the analysis of the shells (methods run: r²SCAN+rVV10) used 38 vCPU-minutes.", "Of these, the runs added for the analysis of the Fermi level (methods run: r²SCAN+rVV10) used 33 vCPU-minutes.", "A calculation may also rest on runs that weren't added for it."]}}